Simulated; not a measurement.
{"formula": "Tl2YInCl6", "space_group": "R3", "property": "refractive index and optical absorption", "method": {"name": "r²SCAN+rVV10 by independent particles, moved to HSE06's gap, without excitons, local fields, phonons or spin–orbit coupling", "program": "dft", "known_error": "In our tests on 54 crystals with direct gaps over 1.2 eV, it missed the refractive index measured below the gap by 3% on average, while Abbe numbers were about a quarter too high, and absorption near the edge was often only half the measured."}, "notes": ["If p, d or f levels of Tl form a band edge, spin–orbit coupling mixes them, which can brighten a weak or forbidden transition, though not one that parity forbids, and can shrink the spread between polarisations.", "The onsets share the error of HSE06's gap. In our tests on ten halides of Tl or Pb, HSE06 without spin–orbit coupling missed the measured gap by 0.3 eV on average, either way.", "In our tests on five halides of Tl or Pb, HSE06's gap with the coupling was 0.4 to 1.0 eV narrower than the measured one.", "Coordinates of k are in the reciprocal axes of the conventional cell.", "The remaining notes are on the crystal's structure and ground state.", "The gap of a halide in r²SCAN+rVV10 is typically 25 to 35% too narrow, by our tests.", "With spin–orbit coupling a gap in r²SCAN+rVV10 is usually too narrow, so it needn't be nearer the real one than the gap without."], "caution": "Some of these results are doubtful; see the notes after them.", "structure": {"cell": {"a": 7.97, "c": 16.574}, "sites": [["Tl", "3a", 0, 0, 0], ["Tl", "3a", 0, 0, 0.4802], ["Y", "3a", 0, 0, 0.7275], ["In", "3a", 0, 0, 0.2471], ["Cl", "9b", 0.0259, 0.4158, 0.4753], ["Cl", "9b", 0.0817, 0.6801, 0.2946]], "relaxed_in": "r²SCAN+rVV10", "starting_structure": "a calculated one from the Alexandria database"}, "values": {"refractive_index_at_long_wavelengths": 1.98, "electronic_permittivity": 3.91, "refractive_index_at_589_nm": 2.05, "refractive_index_at_589_nm_by_polarisation": {"across c": 2.05, "along c": 2.06}, "birefringence_at_long_wavelengths": 0.002, "birefringence_at_589_nm": 0.017, "abbe_number": 18, "onset_of_direct_absorption_at_1_per_μm_eV": 3.62, "onset_above_band_gap_eV": 0.1, "onset_of_direct_absorption_at_10_per_μm_eV": 3.91, "direct_absorption_at_589_nm_per_μm": 0, "efficiency_of_an_ideal_solar_cell_0.5_μm_thick_by_direct_absorption_percent": 0.8}, "ground_state": {"method": "r²SCAN+rVV10", "program": "dft", "energy_above_hull_meV_per_atom": 60, "magnetic_order": "none"}, "notes_on_the_results": {"notes": ["Every transition is moved up by 0.57 eV, which makes the least direct gap 3.55 eV, as in HSE06. The band gap in HSE06 is 3.52 eV, and without phonons nothing is absorbed between the two.", "The transition across r²SCAN+rVV10's least direct gap, at the zone-boundary point k = (0, 0, 1.5), is weak: its Kane energy 2|p|²/m is 0.31 eV, as a mean over polarisations (0.00 across c and 0.94 along c). The first transition at that point whose mean Kane energy is 1 eV or more lies 0.98 eV higher.", "Some polarisation reaches 1 per μm at 3.56 eV, and at 3.85 eV all of them do, a spread of 0.28 eV. By axis, it is first reached at 3.85 eV across c and 3.56 eV along c.", "Up to 11 eV, the mean ε₂, smoothed by 0.1 eV, has peaks of 2.4 at 4.0 eV, 2.2 at 5.1 eV and 6.7 at 6.5 eV.", "Spin–orbit coupling, which is left out, narrows the least direct gap by 0.15 eV, and may move the onsets by as much.", "The remaining notes are on the crystal's structure and ground state.", "The crystal's relaxation moved far from the starting structure."]}, "run_times": {"this_property": ["HSE06 single point with band energies (10 atoms, 50 k-points, bands at 2 k-points): 36 s on 16 vCPUs (Intel Xeon).", "r²SCAN+rVV10 single point with independent-particle optics (10 atoms, 4×4×4 k-mesh, 105 bands, k·p interpolation between the k-points): 57 s on 4 vCPUs (Intel Xeon).", "r²SCAN+rVV10 single point with independent-particle optics (10 atoms, 4×4×4 k-mesh, 1 k-point for the optics, 28 empty bands): 44 s on 4 vCPUs (Intel Xeon).", "Together these used 16 vCPU-minutes."]}}